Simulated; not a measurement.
{"formula": "C11H10N4", "space_group": "P-1", "property": "Bader charges", "method": {"name": "r²SCAN+rVV10, with Bader's analysis of the density", "program": "our DFT code", "known_error": "In our tests on over 100 crystals, our DFT code's and VASP's mean charges of an element differed by 0.01 e in the median, and by about 0.3 e at most, in perchlorates, where our DFT code's match a calculation with all the electrons."}, "notes": ["Sites are numbered by element in the order of the structure's list, and are given only where an element's atoms differ by 0.05 e or more.", "A Bader charge is not an oxidation state: in a salt it's usually smaller, and in an alloy it also counts how the atoms share the space.", "Our own script averages the atoms' charges, and gives any maximum of the density on a bond between two like atoms of a non-metal or metalloid to those atoms.", "The remaining notes are on the crystal's structure and ground state.", "In a crystal of molecules, the gap in r²SCAN+rVV10 was typically 35 to 45% narrower than by G₀W₀ in our tests."], "structure": {"cell": {"a": 6.854, "b": 8.152, "c": 8.419, "alpha": 88.44, "beta": 72.32, "gamma": 86.86}, "sites": [["C", "2i", 0.1202, 0.4263, 0.2773], ["C", "2i", 0.2137, 0.9117, 0.3126], ["C", "2i", 0.2481, 0.091, 0.9765], ["C", "2i", 0.2561, 0.9223, 0.0055], ["C", "2i", 0.2517, 0.1435, 0.8181], ["C", "2i", 0.2569, 0.6743, 0.1178], ["C", "2i", 0.2676, 0.0314, 0.6903], ["C", "2i", 0.2745, 0.8061, 0.8781], ["C", "2i", 0.2769, 0.6472, 0.953], ["C", "2i", 0.281, 0.8635, 0.7181], ["C", "2i", 0.2984, 0.4201, 0.4403], ["H", "2i", 0.0137, 0.4038, 0.2094], ["H", "2i", 0.1115, 0.8382, 0.4096], ["H", "2i", 0.143, 0.0344, 0.3126], ["H", "2i", 0.2396, 0.1772, 0.0742], ["H", "2i", 0.2439, 0.2742, 0.7917], ["H", "2i", 0.2701, 0.0783, 0.5681], ["H", "2i", 0.2989, 0.5286, 0.8945], ["H", "2i", 0.2945, 0.7782, 0.6181], ["H", "2i", 0.3604, 0.9196, 0.3369], ["H", "2i", 0.3655, 0.3814, 0.5368], ["N", "2i", 0.1537, 0.337, 0.4003], ["N", "2i", 0.2401, 0.5567, 0.2445], ["N", "2i", 0.2438, 0.8385, 0.1516], ["N", "2i", 0.3566, 0.554, 0.3501]], "relaxed_in": "r²SCAN+rVV10", "starting_structure": "a measured one from the Crystallography Open Database"}, "values": {"mean_charges_e": {"C": 0.32, "H": 0.07, "N": -1.07}, "charges_of_unlike_sites_e": {"C1": 1.06, "C2": 0.31, "C3": 0.0, "C4": 0.41, "C5": -0.03, "C6": 0.85, "C7": -0.04, "C8": -0.02, "C9": -0.02, "C10": -0.04, "C11": 1.04, "H1": 0.13, "H2": 0.08, "H3": 0.07, "H4": 0.05, "H5": 0.02, "H6": 0.05, "H7": 0.08, "H8": 0.05, "H9": 0.06, "H10": 0.12, "N1": -1.25, "N2": -0.96, "N3": -1.32, "N4": -0.74}, "mean_basin_volumes_Å3": {"C": 9.9, "H": 6.2, "N": 13.1}}, "ground_state": {"method": "r²SCAN+rVV10", "program": "our DFT code", "energy_above_hull_meV_per_atom": 221, "magnetic_order": "none"}, "run_times": {"this_property": ["Our DFT code, r²SCAN+rVV10 single point with Bader charges (50 atoms, 90 k-points): 27 s on 16 vCPUs (AMD EPYC)."]}}